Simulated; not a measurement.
{"step": "cyclo[CH2CH2CH2CHCH]* → cyclo[CH2CH2CHCHCH]* + H*", "face": "D0₂₃-ZrAl₃(110)", "about": "Part of a network of reactions for the thermal atomic layer deposition of ZrAl3 on itself. The slab was cut from the crystal at rev-vdW-DF2's lattice (a = 4.007, c = 17.296 Å), and is 8.6 Å thick, with its lowest 57% of atoms held and Al outermost. In rev-vdW-DF2 it had the lowest surface energy of 26 endings of 5 low-index faces that aren't polar, each in its smallest cell, at chemical potentials midway between those of the film's equilibria with its two neighbouring solids. In rev-vdW-DF2's tests of this slab with Cl, CO and an adatom, a finer k-mesh than the energies' moved an energy of adsorption by up to 0.03 eV (1.9%), a wider cell (where the site was the same) by 0.01 eV (0.7%), and more held layers by 0.05 eV (3.6%), where the percentages are of those energies' mean size. The film is taken to be this form of the crystal, though it may grow in another, or be amorphous.", "method": "Plane-wave PAW DFT in our DFT code. rev-vdW-DF2 made the structures and vibrations, from starts that learned potentials proposed, and r²SCAN+rVV10, optB88-vdW and RPBE are single points on those structures. optB88-vdW is close kin to rev-vdW-DF2, so their agreement shows little, and RPBE has no dispersion, so it binds large fragments too weakly. A star marks what is adsorbed. Each fragment is alone in its cell on a clean face, where a film that grows is crowded and rough. Energies are electronic, with no zero-point energy unless they say so. The slab is Al66Zr18, with its lowest 48 atoms held, in a cell of 1.47 nm² by 27.5 Å, with a dipole correction. Its k-mesh is 2×2 shifted for structures and 3×3 shifted for energies, which are extrapolated from a Gaussian smearing of 0.2 eV. Each energy had a search for lower electronic states. rev-vdW-DF2's also tested for a magnet, and the other methods have spin only where it found one. Wavenumbers are with the slab held still, so by the reduced mass the stretch of a bond to one of its atoms is too low, by up to about half where that atom is much the lighter. Reactants and products are each at their lowest found, and apart, from runs that aren't among those timed here. Free molecules and solids were relaxed in rev-vdW-DF2 too, in cells and meshes of their own, and each method has one cutoff for them and the slab. Atoms count as bonded within 1.22 times the sum of their covalent radii plus 0.1 Å, and hollows of different stacking aren't told apart.", "search": "The learned potential PET-MAD began 18 scans and 40 guesses with the bonds half made, and refined the lowest, which it also tried at 24 other places. Another learned potential climbed from 32 copies of the lowest tops. DFT tried 2 of the lowest paths, and a lower one may exist. Moves between sites and conformers are taken to be faster than the step. One calculator jumped between all these structures, which is the likely cause of any warning on its trajectory's energy.", "known_errors": ["Against 15 barriers of small molecules on Ru, Rh, Ir and NiAl, derived from measurements (three are those of functionals that match molecular beams, one of them RPBE), the mean absolute error was 0.41 eV (46% of the mean size) in rev-vdW-DF2, 0.50 (55%) in r²SCAN+rVV10, 0.35 (39%) in optB88-vdW and 0.16 (18%) in RPBE. On average rev-vdW-DF2 put the 7 from the gas 0.56 eV (77%) too low, the 5 splittings on the surface 0.29 eV (31%) too low and the 3 recombinations 0.28 eV (22%) too high. In rev-vdW-DF2, 29 differences between them of over 0.2 eV (0.87 on average) were 58% off, and 86% had the right sign. So rev-vdW-DF2 missed our pass mark (0.2 eV and 25%, with differences under 50% off and 85% right in sign). RPBE met it. Trends between faces are barely tested. No measured case had a halogen, a precursor or a large ligand, or was on Mo or a silicide.", "A random 162 steps were searched again on PET-MAD alone, about three times as hard and from another seed. In rev-vdW-DF2 its top was over 0.1 eV lower (about 14% of a typical barrier) in 24, and that much higher in 11. Only 10 of the lower ones were converged saddles that lead to the products, and those were at most 0.5 eV lower.", "As a test of the program alone, VASP made r²SCAN+rVV10 single points on the same structures for 1099 steps of smaller fragments without spin. Its barriers differed from our DFT code's by a mean 0.004 eV (0.6% of their mean size), and by at most 0.03."], "outcome": "The top is a saddle that was converged on DFT's forces, with a negative curvature along its mode. DFT relaxations from its two sides gave the structures before and after it. Those could stop at 0.05 eV/Å, so either may be a shelf and no true minimum.", "top_above_the_reactants_eV": {"rev-vdW-DF2": 1.05, "r²SCAN+rVV10": 1.07, "optB88-vdW": 1.15, "RPBE": 1.24, "range": "0.19 eV, 17% of their mean size (0.10 eV without RPBE)"}, "top_above_the_free_molecule_eV": {"rev-vdW-DF2": 0.07, "r²SCAN+rVV10": 0.08, "optB88-vdW": 0.09, "RPBE": 1.05, "range": "0.98 eV, 304% of their mean size (0.02 eV without RPBE)", "signs": "agree"}, "reaction_energy_eV": {"rev-vdW-DF2": 0.15, "r²SCAN+rVV10": 0.11, "optB88-vdW": 0.19, "RPBE": 0.27, "range": "0.16 eV, 89% of their mean size (0.08 eV without RPBE)", "signs": "agree"}, "rates": {"about": "By transition-state theory, at kT/h over the highest in free energy of the top and the two sides, with no tunnelling, diffusion or count of equivalent paths. Where two fragments meet, a constant is per site, and is to be multiplied by both coverages. The adsorbate's atoms vibrate harmonically on a rigid slab, with imaginary modes and those under 50 cm⁻¹ raised to that, which understates the entropy of what is loosely bound.", "°C": [200, 300, 400], "forward": {"rev-vdW-DF2_zero_point_change_to_the_top_eV": -0.18, "rev-vdW-DF2_prefactor_over_the_top_at_300_°C_per_s": "4.2e+12", "log10_rate_constant_per_s": {"rev-vdW-DF2": [3.2, 4.9, 6.1], "r²SCAN+rVV10": [3.1, 4.8, 6.0], "optB88-vdW": [2.2, 4.1, 5.4], "RPBE": [1.2, 3.2, 4.7], "range": [2.0, 1.7, 1.4], "range_without_RPBE": [1.0, 0.8, 0.7]}}, "backward": {"rev-vdW-DF2_zero_point_change_to_the_top_eV": -0.03, "rev-vdW-DF2_prefactor_over_the_top_at_300_°C_per_s": "1.6e+12", "log10_rate_constant_per_s": {"rev-vdW-DF2": [2.9, 4.5, 5.7], "r²SCAN+rVV10": [2.3, 4.1, 5.3], "optB88-vdW": [2.2, 4.0, 5.2], "RPBE": [2.0, 3.8, 5.1], "range": [0.9, 0.7, 0.6], "range_without_RPBE": [0.7, 0.5, 0.5]}}, "from_the_gas": {"about": "Of an ideal gas that is trapped at every collision, and then either leaves or takes this step, on 15 sites a nm².", "collisions_per_site_and_s_at_10_Pa": [9800.0, 8900.0, 8200.0], "log10_chance_per_collision": {"rev-vdW-DF2": [-4.3, -4.3, -4.3], "r²SCAN+rVV10": [-4.5, -4.4, -4.4], "optB88-vdW": [-4.5, -4.5, -4.4], "RPBE": [-14.7, -12.9, -11.6], "range": [10.4, 8.6, 7.3], "range_without_RPBE": [0.2, 0.2, 0.1]}}}, "in_rev-vdW-DF2": {"apart": {"cyclo[CH2CH2CH2CHCH]*": "C to 1 Al (×2)", "cyclo[CH2CH2CHCHCH]*": "C to 1 Al (×2)", "H*": "H to 2 Al"}, "along_the_path": {"before": {"eV_against_the_top_on_the_structures_mesh": -1.0, "parting_C11–H13_Å": 1.1, "bonded": "C to 1 Al (×2)"}, "top": {"eV_against_the_top_on_the_structures_mesh": 0.0, "parting_C11–H13_Å": 1.52, "bonded": "C to 1 Al (×3); H to 1 Al"}, "after": {"eV_against_the_top_on_the_structures_mesh": -0.91, "parting_C11–H13_Å": 2.92, "bonded": "C to 1 Al (×2); H to 2 Al and 1 Zr"}}, "at_the_top": {"bonds_to_the_slab_Å": {"C1–Al(s)": [2.11], "C3–Al(s)": [2.06], "C11–Al(s)": [2.39], "H13–Al(s)": [1.85]}, "own_bonds_Å": {"C1–C3": 1.52, "C3–C5": 1.55, "C5–C8": 1.55, "C1–C11": 1.44, "C8–C11": 1.52}, "bader_charge_e": -1.4, "bader_charges_e": {"C1": -0.45, "C3": -0.56, "C5": 0.04, "C8": 0.03, "C11": -0.11}, "work_function_eV": {"clean": 4.21, "with_it": 3.88}, "largest_move_of_a_slab_atom_Å": 0.21, "wavenumbers_cm-1": "1056i 68 96 126 190 192 291 374 504 624 671 724 761 810 879 888 922 951 1004 1017 1046 1112 1154 1162 1206 1238 1247 1281 1304 1336 1403 1439 2833 2909 2944 2953 2979 3041 3068", "structure_Å": "C1 0.00 0.00 2.04; H2 -0.96 0.37 2.41; C3 1.24 0.87 2.06; H4 1.06 1.81 2.60; C5 2.30 -0.02 2.76; H6 3.33 0.15 2.42; H7 2.28 0.18 3.85; C8 1.85 -1.48 2.50; H9 2.01 -2.14 3.36; H10 2.41 -1.92 1.65; C11 0.36 -1.39 2.17; H12 -0.35 -2.09 2.61; H13 0.30 -2.12 0.83; Al(s) -0.38 -0.59 0.05; Al(s) 1.81 1.49 0.17"}}, "notes": ["No barrier was sought between the gas and its adsorbed state."], "run_times": ["a search for a fragment's poses with the learned potential PET-MAD (97 atoms): 608 s on 16 vCPUs (AMD EPYC).", "a search for a step's saddles with the learned potential PET-MAD (97 atoms): 593 s on 16 vCPUs (AMD EPYC).", "rev-vdW-DF2 search for a saddle and its ends in our DFT code, with the learned potential PET-MAD choosing the steps (97 atoms): 732 s on 16 vCPUs (Intel Xeon).", "rev-vdW-DF2 relaxation of a slab in our DFT code (84 atoms): 34 s on 16 vCPUs (Intel Xeon).", "rev-vdW-DF2 single point on a slab in our DFT code, with a search for lower electronic states, 3 runs (84 to 97 atoms): 20 to 343 s each on 16 vCPUs (AMD EPYC).", "r²SCAN+rVV10 single point on a slab in our DFT code, with a search for lower electronic states, 2 runs (84 to 97 atoms): 112 to 122 s each on 16 vCPUs (AMD EPYC).", "optB88-vdW single point on a slab in our DFT code, with a search for lower electronic states, 2 runs (84 to 97 atoms): 71 to 94 s each on 16 vCPUs (AMD EPYC, Intel Xeon).", "RPBE single point on a slab in our DFT code, with a search for lower electronic states, 2 runs (84 to 97 atoms): 30 to 130 s each on 16 vCPUs (AMD EPYC, Intel Xeon).", "searches for saddles and their ends with a learned potential, and not DFT (97 atoms): 16 s on one shared H100.", "rev-vdW-DF2 force constants of an adsorbate by finite differences in our DFT code, 3 runs (97 atoms): 468 to 926 s each on 16 vCPUs (AMD EPYC, Intel Xeon)."]}